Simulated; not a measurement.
{"formula": "BaBAsO5", "space_group": "P3_121", "property": "phonon spectrum", "method": {"name": "harmonic phonons by finite displacements in r²SCAN", "program": "The DFT code for the forces and phonopy 4.13 for the interpolation, with our own scripts for the force constants and sums", "known_error": "In our tests of r²SCAN on insulators without moments, the highest optical frequency at Γ, without any longitudinal shift, was typically 1.3% from the measured one (91 crystals) and the entropy at 298 K 1.2% (62), with nine in ten within about 6 and 4%, but one soft polar mode was 30% too low."}, "notes": ["The force constants are from frozen waves at 4 distinct wavevectors, on a superlattice that is at least 14 Å across.", "The LO–TO splitting is from Born charges and ε∞ found by perturbation theory with r²SCAN.", "The optical frequencies at Γ are without the shift of the longitudinal modes.", "The sums over the modes are given whether or not the crystal survives to each temperature, and leave out anharmonicity and thermal expansion.", "An instability between the calculated wavevectors could be missed, as could a weak one to a uniform strain.", "The Debye temperature is that of a Debye spectrum with the same mean frequency, and can lie far from the usual one, which rests on the sound waves.", "The dispersion's lines are in the reciprocal axes of the conventional cell, and run from Γ up to the wave that doubles the primitive cell. A point with * is interpolated, which is least sure for the lowest branches, and can make a real mode imaginary. At ζ = 0 the longitudinal modes have their shift for that direction.", "The remaining notes are on the crystal's structure and ground state.", "The gap in r²SCAN is typically 20 to 30% too narrow, by our tests."], "structure": {"cell": {"a": 7.32, "c": 7.122}, "sites": [["Ba", "3a", 0.3905, 0, "1/3"], ["B", "3a", 0.9037, 0, "1/3"], ["As", "3b", 0.3951, 0, "5/6"], ["O", "3b", 0.9715, 0, "5/6"], ["O", "6c", 0.1438, 0.3225, 0.023], ["O", "6c", 0.1508, 0.5845, 0.3151]], "relaxed_in": "r²SCAN", "starting_structure": "a measured one from the Crystallography Open Database"}, "values": {"has_imaginary_modes": false, "highest_frequency_cm-1": 1127, "optical_frequencies_at_gamma_cm-1": [55, 74, 75, 75, 83, 83, 88, 94, 94, 98, 114, 114, 142, 148, 163, 163, 183, 192, 192, 207, 207, 243, 250, 250, 283, 301, 301, 301, 315, 322, 322, 356, 356, 365, 370, 401, 401, 420, 420, 468, 468, 503, 540, 601, 601, 624, 703, 703, 726, 755, 755, 779, 812, 812, 842, 842, 863, 888, 915, 915, 916, 917, 917, 940, 965, 965, 987, 1119, 1119], "highest_longitudinal_frequency_at_gamma_cm-1": 1120, "frequencies_at_zone_boundary_cm-1": {"M": [48, 56, 59, 64, 67, 74, 87, 89, 94, 94, 98, 99, 101, 113, 118, 147, 149, 158, 158, 180, 188, 196, 204, 207, 243, 246, 250, 272, 300, 303, 309, 311, 319, 339, 346, 358, 377, 399, 399, 405, 415, 417, 465, 470, 497, 540, 603, 605, 625, 703, 706, 725, 756, 767, 778, 821, 826, 848, 848, 863, 901, 905, 917, 918, 923, 930, 940, 969, 993, 1009, 1117, 1117], "L": [49, 56, 61, 72, 76, 85, 88, 93, 99, 106, 110, 114, 119, 122, 135, 140, 151, 160, 183, 186, 192, 193, 232, 232, 242, 244, 280, 282, 295, 303, 313, 313, 318, 323, 330, 333, 367, 367, 371, 416, 420, 434, 475, 477, 490, 593, 595, 599, 611, 611, 739, 742, 759, 761, 797, 798, 836, 837, 854, 859, 876, 879, 907, 921, 927, 939, 956, 956, 1039, 1064, 1094, 1100], "A": [52, 55, 55, 66, 66, 68, 80, 101, 101, 109, 113, 113, 114, 119, 119, 144, 154, 154, 190, 192, 192, 200, 232, 232, 236, 236, 279, 282, 282, 306, 311, 321, 321, 331, 331, 338, 367, 367, 373, 410, 410, 446, 478, 478, 491, 597, 597, 598, 611, 611, 751, 754, 754, 754, 792, 792, 818, 836, 859, 859, 879, 879, 909, 926, 926, 933, 951, 951, 1039, 1059, 1112, 1112]}, "dispersion_cm-1": {"(ζ, 0, 0)": {"ζ = 0": [0, 0, 0, 55, 74, 75, 75, 83, 88, 88, 94, 94, 98, 114, 139, 142, 148, 163, 169, 183, 192, 192, 207, 207, 243, 250, 250, 283, 301, 301, 310, 315, 322, 322, 356, 365, 370, 380, 401, 402, 420, 421, 468, 469, 503, 540, 601, 606, 624, 703, 704, 726, 755, 775, 779, 812, 828, 842, 863, 878, 888, 915, 916, 917, 917, 926, 940, 965, 987, 1016, 1119, 1120], "ζ = 1/4*": [33, 36, 56, 60, 71, 74, 81, 84, 90, 93, 96, 99, 106, 110, 124, 145, 148, 158, 163, 183, 192, 194, 205, 207, 245, 247, 248, 278, 300, 301, 311, 315, 321, 327, 355, 359, 371, 391, 401, 403, 418, 419, 467, 469, 500, 540, 602, 606, 625, 703, 705, 725, 755, 771, 778, 817, 827, 843, 861, 865, 896, 909, 916, 918, 923, 927, 940, 967, 990, 1013, 1118, 1118], "ζ = 1/2": [48, 56, 59, 64, 67, 74, 87, 89, 94, 94, 98, 99, 101, 113, 118, 147, 149, 158, 158, 180, 188, 196, 204, 207, 243, 246, 250, 272, 300, 303, 309, 311, 319, 339, 346, 358, 377, 399, 399, 405, 415, 417, 465, 470, 497, 540, 603, 605, 625, 703, 706, 725, 756, 767, 778, 821, 826, 848, 848, 863, 901, 905, 917, 918, 923, 930, 940, 969, 993, 1009, 1117, 1117]}, "(ζ, ζ, 0)": {"ζ = 0": [0, 0, 0, 55, 74, 75, 75, 83, 88, 88, 94, 94, 98, 114, 139, 142, 148, 163, 169, 183, 192, 192, 207, 207, 243, 250, 250, 283, 301, 301, 310, 315, 322, 322, 356, 365, 370, 380, 401, 402, 420, 421, 468, 469, 503, 540, 601, 606, 624, 703, 704, 726, 755, 775, 779, 812, 828, 842, 863, 878, 888, 915, 916, 917, 917, 926, 940, 965, 987, 1016, 1119, 1120], "ζ = 1/3*": [39, 57, 57, 62, 70, 70, 80, 80, 87, 92, 98, 100, 100, 123, 123, 150, 155, 155, 159, 179, 194, 194, 205, 205, 245, 245, 250, 270, 302, 302, 302, 320, 320, 341, 348, 348, 377, 401, 401, 405, 415, 415, 467, 467, 496, 540, 604, 604, 625, 704, 704, 725, 762, 762, 778, 823, 823, 848, 848, 863, 908, 908, 913, 913, 925, 925, 940, 991, 991, 994, 1117, 1117], "ζ = 1/2": [48, 56, 59, 64, 67, 74, 87, 89, 94, 94, 98, 99, 101, 113, 118, 147, 149, 158, 158, 180, 188, 196, 204, 207, 243, 246, 250, 272, 300, 303, 309, 311, 319, 339, 346, 358, 377, 399, 399, 405, 415, 417, 465, 470, 497, 540, 603, 605, 625, 703, 706, 725, 756, 767, 778, 821, 826, 848, 848, 863, 901, 905, 917, 918, 923, 930, 940, 969, 993, 1009, 1117, 1117]}, "(0, 0, ζ)": {"ζ = 0": [0, 0, 0, 56, 74, 75, 75, 83, 83, 89, 94, 94, 99, 114, 114, 146, 163, 163, 175, 183, 192, 192, 207, 207, 243, 250, 250, 292, 301, 301, 301, 315, 322, 322, 356, 356, 370, 394, 401, 401, 420, 420, 468, 468, 506, 547, 601, 601, 624, 703, 703, 754, 755, 755, 779, 812, 812, 842, 842, 863, 888, 915, 915, 917, 917, 922, 965, 965, 987, 1051, 1119, 1119], "ζ = 1/4*": [32, 32, 58, 67, 72, 73, 76, 81, 86, 97, 97, 102, 115, 125, 142, 148, 151, 163, 182, 190, 192, 195, 204, 214, 237, 243, 268, 277, 295, 303, 305, 316, 321, 325, 347, 357, 366, 380, 395, 401, 417, 438, 456, 485, 499, 559, 599, 604, 620, 651, 737, 754, 754, 756, 783, 802, 817, 838, 847, 864, 883, 894, 910, 922, 923, 931, 950, 968, 1000, 1077, 1092, 1127], "ζ = 1/2": [52, 55, 55, 66, 66, 68, 80, 101, 101, 109, 113, 113, 114, 119, 119, 144, 154, 154, 190, 192, 192, 200, 232, 232, 236, 236, 279, 282, 282, 306, 311, 321, 321, 331, 331, 338, 367, 367, 373, 410, 410, 446, 478, 478, 491, 597, 597, 598, 611, 611, 751, 754, 754, 754, 792, 792, 818, 836, 859, 859, 879, 879, 909, 926, 926, 933, 951, 951, 1039, 1059, 1112, 1112]}}, "density_of_states": {"bin_width_cm-1": 100, "percent_of_modes": [14, 16, 9, 14, 9, 2, 5, 7, 9, 9, 3, 2]}, "mean_frequency_cm-1": 458, "mean_frequency_by_element_cm-1": {"Ba": 100, "B": 799, "As": 333, "O": 487}, "debye_temperature_of_the_mean_frequency_K": 880, "widest_gap_cm-1": 35, "branch_groups": [{"branches": 42, "range_cm-1": [0, 446], "kinetic_energy_percent": {"O": 59, "Ba": 21, "As": 17}}, {"branches": 3, "range_cm-1": [455, 505], "kinetic_energy_percent": {"O": 79, "As": 12}}, {"branches": 27, "range_cm-1": [540, 1127], "kinetic_energy_percent": {"O": 65, "B": 28}}], "zero_point_energy_meV_per_atom": 85.3, "vibrational_free_energy_meV_per_atom": {"50 K": 85, "100 K": 83, "200 K": 73, "298 K": 57, "600 K": -26, "1000 K": -187}, "vibrational_entropy_J_per_K_mol_atoms": {"50 K": 2.0, "100 K": 5.9, "200 K": 13.1, "298 K": 19.0, "600 K": 32.6, "1000 K": 44.3}, "isochoric_heat_capacity_J_per_K_mol_atoms": {"50 K": 3.7, "100 K": 7.8, "200 K": 13.1, "298 K": 16.7, "600 K": 21.8, "1000 K": 23.7}, "isochoric_specific_heat_at_298_K_J_per_g_K": 0.44, "mean_on_site_force_constant_N_per_m": {"Ba": 99, "B": 450, "As": 816, "O": 306}, "rms_displacement_along_one_axis_at_298_K_Å": {"Ba": 0.09, "B": 0.081, "As": 0.08, "O": 0.113}, "rms_displacement_along_one_axis_at_0_K_Å": {"Ba": 0.038, "B": 0.052, "As": 0.036, "O": 0.062}, "rms_displacement_by_axis_at_298_K_Å": {"Ba": {"c": 0.081, "perpendicular to c": 0.095}, "B": {"c": 0.071, "perpendicular to c": 0.086}, "As": {"c": 0.069, "perpendicular to c": 0.085}, "O": {"c": 0.097, "perpendicular to c": 0.121}}}, "ground_state": {"method": "r²SCAN", "program": "dft", "energy_above_hull_meV_per_atom": 0, "magnetic_order": "none"}, "notes_on_the_results": {"notes": ["The zone's boundary is listed only where a wave doubles the cell. The softest mode there has 40% of its kinetic energy on O, 32% on Ba and 24% on As. O moves furthest.", "The remaining notes are on the crystal's structure and ground state.", "The crystal's relaxation began in space group P3_1 with 24 atoms in the primitive cell, and ended within 0.03 Å of the higher symmetry of space group P3_121."]}, "run_times": {"this_property": ["r²SCAN single point (24 atoms, 48 k-points): 44 s on 4 vCPUs (AMD EPYC).", "r²SCAN single point, 115 runs: from 10 s (24 atoms, 48 k-points) to 33 s (48 atoms, 24 k-points) on 16 vCPUs (AMD EPYC), summing to 36 min.", "r²SCAN DFPT permittivity and Born charges with their ground state (24 atoms, 4×4×4 k-mesh, further k-points of its own for the field's response): 20 s on 16 vCPUs (AMD EPYC).", "phonopy, phonon spectrum and thermal properties from given force constants (24 atoms): 20 s on 4 vCPUs (Intel Xeon).", "phonopy, phonon density of states from given force constants (24 atoms): 7 s on 4 vCPUs (Intel Xeon).", "phonopy, phonon dispersion from given force constants (24 atoms): 2 s on 4 vCPUs (Intel Xeon).", "Together these used 9.7 vCPU-hours."]}}